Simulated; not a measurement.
{"formula": "La3Co4Al4", "space_group": "I-43m", "property": "magnetic ground state among collinear orders", "method": {"name": "r²SCAN", "program": "dft", "known_error": "On metals of V to Ni other than oxides and halides in our tests, it told rightly whether a magnet has a net moment or is an antiferromagnet in 82 of 96, made strong magnets' net moments 14% too large on average, and gave moments to 13 of 22 that have no magnetic order. Its competing phases and elements may have used any of our builds. Put on one zero, their energies agreed within 0.13 meV per atom in nine of ten, but about one magnetic run in fifty ended in another state."}, "notes": ["The moments are spins alone, and a site's is that within a sphere whose radius is about 0.4 of its atom's shortest bond.", "r²SCAN puts the magnetic metals Cr, Fe and Co too low in energy beside many of their compounds, so one that has been made can seem unstable, most of all where that element is among its competing phases.", "Plain r²SCAN's moments in the antiferromagnetic metals that we tested were about right where the measured ones are large, but 1 to 2 μB too high where those are about 2 μB or less. Plain r²SCAN also gives moments, small or large, to many metals that have no magnetic order."], "caution": "Some of these results are doubtful; see the notes after them.", "structure": {"cell": {"a": 7.52}, "sites": [["La", "6b", 0, 0.5, 0.5], ["Co", "8c", 0.118, 0.118, 0.118], ["Al", "8c", 0.3024, 0.3024, 0.3024]], "relaxed_in": "r²SCAN", "starting_structure": "a calculated one from the Alexandria database"}, "values": {"magnetic_order": "antiferromagnetic", "kind_of_order_is_decided_in_this_method": true, "net_moment_μB_per_formula_unit": 0.0, "site_moments_μB": {"Co": [1.13, -1.13, 1.08, -1.08]}, "list_of_orders": [{"order": "the ground state's order (spins opposed in 2/3 of the Co–Co pairs at 2.49 Å, half at 4.65 Å and 2/3 at 5.96 Å)", "energy_meV_per_magnetic_atom": -13.7}, {"order": "spins opposed in 2/3 of the Co–Co pairs at 2.49 Å, half at 4.65 Å and 1/3 at 5.96 Å (0.8 μB on Co)", "energy_meV_per_magnetic_atom": -9.3}, {"order": "spins opposed in 2/3 of the Co–Co pairs at 2.49 Å, 1/3 at 4.65 Å and 2/3 at 5.96 Å (0.7 μB on Co)", "energy_meV_per_magnetic_atom": -7.0}, {"order": "spins opposed in 2/3 of the Co–Co pairs at 2.49 Å, 2/3 at 4.65 Å and 2/3 at 5.96 Å (0.8 μB on Co)", "energy_meV_per_magnetic_atom": -6.5}, {"order": "no moments", "energy_meV_per_magnetic_atom": 0}]}, "ground_state": {"method": "r²SCAN", "program": "dft", "energy_above_hull_meV_per_atom": 106}, "notes_on_the_results": {"notes": ["By their coarse meshes of k-points, the list's energies can be several meV off.", "Spins are opposed in 2/3 of the Co–Co pairs at 2.51 Å. The spins form alternating (110) layers, 1.2 to 2.8 Å apart.", "This is the lowest state found from nine collinear starts. The list's distances and energies, per Co, are from rougher runs with fewer k-points, on the structure relaxed from parallel spins. With the two compared states relaxed and with the full k-points, this state lies 27 meV per Co below the state without moments. The list leaves out further states, from −2.0 up.", "In its magnetic order, a distortion strains the crystal by up to 1.2% and shifts atoms by up to 0.05 Å, which is averaged out in the structure that is given."]}}